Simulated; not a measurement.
{"formula": "CdUBr6", "space_group": "C2/m", "property": "magnetic ordering temperature, exchange couplings and magnons", "method": {"name": "r²SCAN+rVV10 fit to collinear orders' energies, with a classical Monte Carlo", "program": "The DFT code and UppASD 6.0.2", "known_error": "Our tests had too few crystals with such spins to give its error."}, "notes": ["These values belong to the calculated collinear order, which may well not be the real one, and another order would have others.", "The couplings are from the energies of collinear orders, with the relaxed crystal held. 12 runs were made, in cells of up to 32 atoms. The k-meshes have 18 to 45 points.", "The Curie–Weiss temperature is much rougher than an ordering temperature, and can have the wrong sign where couplings compete.", "With the same couplings, quantum spins S would have mean-field and Curie–Weiss temperatures (S + 1)/S times as large as these classical ones.", "The remaining notes are on the crystal's structure and ground state.", "A partly filled 5f shell has several states in r²SCAN, and a calculation can end in one that is up to 0.1 eV per atom above the lowest, with another gap and another ranking of the magnetic orders.", "The ground state's moments on uranium are the spins alone, without the orbital moments that spin–orbit coupling brings. The real moments on uranium, and their order, may be quite different, or they may vanish.", "r²SCAN puts the filled 5f levels of uranium too high and the empty ones too low, so the real gap may be much wider than r²SCAN's, as it was by 1.5 to 2 eV in our tests of three dioxides.", "r²SCAN+rVV10 can choose the wrong magnetic order, or give one to a crystal that really has none."], "caution": "Some of these results are doubtful; see the notes after them.", "structure": {"cell": {"a": 6.729, "b": 11.61, "c": 6.901, "beta": 90.46}, "sites": [["Cd", "2a", 0, 0, 0], ["U", "2c", 0, 0, 0.5], ["Br", "4i", 0.3263, 0, 0.7503], ["Br", "8j", 0.1655, 0.1628, 0.2504]], "relaxed_in": "r²SCAN+rVV10", "starting_structure": "a calculated one from the Alexandria database"}, "values": {"curie_temperature_K": null}, "ground_state": {"method": "r²SCAN+rVV10", "program": "dft", "energy_above_hull_meV_per_atom": 58, "magnetic_order": "ferromagnetic", "kind_of_order_is_decided_in_this_method": false}, "notes_on_the_results": {"notes": ["The fit is too poor for any of the figures below to be given as a value. Such a misfit comes from couplings of more than two spins, from orbitals that are filled differently in different orders, or from longer couplings than could be fitted.", "They are fitted to E = −Σ J e·e over pairs of unit vectors, so a positive J favours parallel spins. There are 3 couplings, out to 6.9 Å, which take in those of longer bonds. Of the couplings, 2 are too small to tell from none, and taken as none. The fit misses the energies by 9.1 meV per spin, where those energies span 26 meV per spin. The spins are U 2.0 μB, by the orders' net moments. Spin–orbit coupling is left out, and the functional describes the f moments of U badly, so what follows may be far from the truth.", "The chief couplings in meV, each with the first atom's number of such neighbours: U–U +3.44 (2 at 6.90 Å).", "All of one atom's couplings add up to: U +6.88 meV.", "In the model this order is stable against every small turn, so no spiral, canting or other order lies lower.", "In a classical Monte Carlo (UppASD) it orders at 0.83 K, against 27 K in mean field. Its couplings of over a twentieth of the strongest join the spins only into chains. The Monte Carlo's figure then rests on what little holds the order together, and on the shape of the sample that was simulated, so it isn't given as a value. Whether and where the real crystal orders would also depend on quantum fluctuations and on the anisotropy, which is left out. The Curie–Weiss temperature is +27 K for these classical spins.", "Magnons, by UppASD's linear spin-wave theory without anisotropy: their band is 14 meV wide, and some spins twist almost freely, at least in one direction, so no stiffness is given for the long waves.", "The remaining notes are on the crystal's structure and ground state.", "The crystal's structure is within 0.1 Å of space group P-31m.", "The magnetic order is undecided, since the lowest states are too close to rank with confidence.", "The magnetic order is in doubt, since the runs that ranked the orders may have filled the orbitals differently."]}, "run_times": {"this_property": ["r²SCAN+rVV10 single point, 12 runs (spin-polarised): from 13 s (16 atoms, 36 k-points) to 37 s (16 atoms, 45 k-points) on 16 vCPUs (Intel Xeon), summing to 4.5 min.", "UppASD, classical Heisenberg Monte Carlo temperature scan with the model's ground state and spin waves (1 spin and 1 coupling per cell, supercells of some thousands of spins): 31 s on 16 vCPUs (AMD EPYC).", "Together these used 79 vCPU-minutes."]}}